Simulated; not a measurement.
{"formula": "Zr2Rh4Pd2B", "space_group": "I4/mmm", "property": "optical response and colour of a metal", "method": {"name": "r²SCAN", "program": "dft", "known_error": "In our tests on 21 metals, its reflectance near 633 nm missed the measured one by 4 percentage points in the median, but by 19 to 28 in copper, TiN and AuAl₂, and in an earlier test by 38 in VN."}, "notes": ["The spectrum is that of independent particles, without local fields or spin–orbit coupling. The free electrons' damping isn't calculated, but taken as 0.1 eV. The transitions between bands are smeared by 0.1 eV, and their lifetimes, which would smooth peaks and dips, are left out.", "A reflectance is a flat surface's at normal incidence, and the colour is that of its mirror reflection in daylight. They and ε are means over polarisations. The film is free-standing and has that mean ε, and the sunlight is AM1.5G. The sphere is far smaller than the wavelength, and a value for a range is a mean over photon energy. The dip is the lowest clear local minimum from 390 to 750 nm, and its place is only rough.", "The lowest plasmon is taken as the first energy at which ε₁ rises through zero with an ε₂ under 2, or under 5 if that zero is sharp. The strongest peak of energy loss can lie far higher. Over 8 eV ε₁ often grazes zero, so the plasmon can be many eV wide, and another zero could have counted. Its energy hasn't been tested against measurement."], "values": {"unscreened_plasma_energy_of_free_electrons_eV": 3.26, "least_unscreened_plasma_energy_over_polarisations_eV": 2.96, "polarisation_of_plasmon_and_onset": "across c", "lowest_plasmon_eV": 21.18, "interband_onset_eV": null, "reflectance_percent": {"450 nm": 56, "550 nm": 53, "633 nm": 55, "650 nm": 57}, "permittivity_at_633_nm": {"ε1": 9.4, "ε2": 28}, "dip_in_reflectance": {"wavelength_nm": 580, "reflectance_percent": 53}, "interband_ε2": {"0.5 eV": 22, "0.75 eV": 19, "1 eV": 13, "1.25 eV": 15, "1.5 eV": 32, "2 eV": 27, "3 eV": 30, "5 eV": 8.2}, "colour_CIELAB": {"L*": 78, "a*": 1, "b*": -2, "C*": 3}, "sunlight_absorbed_by_an_opaque_piece_percent": 45, "daylight_through_a_10_nm_film_percent": 15, "width_of_hyperbolic_range_eV": 0.0, "absorption_of_a_small_sphere_in_water_um2_per_um3": {"400 to 700 nm": 7.7, "700 to 1350 nm": 2.6}, "mean_interband_ε2_from_800_to_2500_nm": 19}, "structure": {"cell": {"a": 5.736, "c": 7.971}, "sites": [["Zr", "4d", 0, 0.5, 0.25], ["Rh", "8h", 0.2538, 0.2538, 0], ["Pd", "4e", 0, 0, 0.2612], ["B", "2a", 0, 0, 0]], "relaxed_in": "r²SCAN", "starting_structure": "a calculated one from the Alexandria database"}, "ground_state": {"method": "r²SCAN", "program": "dft", "energy_above_hull_meV_per_atom": 6, "magnetic_order": "none"}, "notes_on_the_results": {"notes": ["The free electrons' plasma energy is 3.26 eV (3.4 across c and 3.0 along c). The plasmon is given for light polarised across c, where the crystal conducts best. That polarisation's ε₁ first rises through zero at 0.70 eV, but with an ε₂ of 28 that is too damped to count as a plasmon. The lowest zero that is sharp, or has little loss, is the plasmon at 21.18 eV.", "Up to 8 eV, the mean ε₂ of the transitions between bands has local peaks of 35 at 1.7 eV and 32 at 3.1 eV. For light polarised across c, the ε₂ of the transitions between bands is already over 1 at 0.3 eV, the lowest energy that is looked at, so no onset is given. A clear window, in which it stays under 1 just above the plasmon, is looked for only where the plasmon lies under 5 eV.", "At 633 nm, depending on the polarisation, it reflects 54% across c and 57% along c, a contrast of 3 points.", "The absorption of a small sphere of it in water has no strong, clear peak between 0.5 and 5 eV, but rises to 62 μm² per μm³ by 5 eV. The sphere's plasmon needs ε₁ near −3.5 and a small ε₂.", "From 0.55 eV to 0.70 eV, ε₁ is negative for one polarisation and positive for another, and that is the widest of several such stretches. But to count as hyperbolic it has to be larger in size than ε₂ in both, and no such range is 0.05 eV wide. Within that stretch it comes nearest at 0.60 eV, where ε is −7.8 + 29i across c and 4.8 + 16i along c."]}, "run_times": {"this_property": ["r²SCAN single point with independent-particle optics (9 atoms, 8×8×8 k-mesh, 147 bands, k·p interpolation between the k-points): 98 s on 4 vCPUs (AMD EPYC)."]}}